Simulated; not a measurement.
{"what": "The passage of one Pb atom through monolayer 1T-PtSe₂ with one Pt vacancy.", "series": ["Metals through monolayer 1T-PtSe₂ with one Pt vacancy (the metal changes)", "Pb through openings in monolayer 1T-PtSe₂ (the opening changes)", "Pb through sheets with one metal vacancy (the sheet changes)"], "method": "Plane-wave PAW DFT in our DFT code, with a smooth cutoff about 570 eV, Gaussian smearing of 0.01 eV, a dipole correction and a search for lower electronic states at each minimum and top. Structures, and every value that names no other method, are from r²SCAN+rVV10 on Γ alone, at its own lattice constant. The values of HSE06+rVV10, rev-vdW-DF2, RPBE are single points at those structures, and not their own minima or saddles. HSE06's rVV10 has our DFT code's own fitted damping. RPBE has no dispersion. Each value under energies includes the change that r²SCAN+rVV10 gave on a Γ-centred 3×3 k-mesh. The periodic cell is neutral, with one guest, and the sheet free-standing, with no substrate, metal film or field. Energies are static, with no zero-point or thermal terms, and with collinear spin and no spin–orbit coupling.", "search": "The learned potential PET-MAD-S 1.6 proposed the structures: it dropped the atom on up to ten spots of each face (or of one, where they're alike) and put it at 16 random places in the sheet, all within 2.7 Å of the defect's middle, and relaxed 2 ways through, of which 1 had its minima relaxed in DFT. The minima and tops given here were then relaxed in r²SCAN+rVV10, with every atom free and the cell fixed, the tops by a climbing elastic band. The atom was also dropped into the widest channel in r²SCAN+rVV10 itself. The path is the lowest over all those hops, which may be joined through copies by symmetry. Hops that looked far lower than the highest weren't climbed. No path was tried on which the atom stays behind in place of one of the sheet's, so a lower route may exist. In the empty opening one Se has moved into the Pt site. If no minimum had that Se back and the guest on that site, one was started so.", "lab_check": "The barriers are unchecked, as we found no measured one for a metal's passage through a known opening. Against related measurements, mostly on supported sheets or bulk crystals, r²SCAN+rVV10 missed two of our marks. Taking a top under the free atom's energy plus 0.3 eV as passable, it gave 4 of 5 reported outcomes (3 of them inferred with DFT's help), but not the only one that was blocked, Au at bilayer silica. For K on graphene it gave a binding 46% (0.46 eV) stronger, and a height just over 7% lower, than those on graphite, against marks of 25% and 7%. It met our marks on 6 bond lengths in graphene's holes (1.2% off on average; 4 are EXAFS fits of N-doped carbon powders) and on adatoms' sites and magnetism (5 of 6 right, but not Co's site).", "known_errors": "The search can miss a lower path or minimum. A second one, with other random starts and twice the effort, moved 5 of 58 random cases' barriers by over 0.1 eV: one down by 0.4 eV (53%), and four up by 8 to 14%. Another learned potential led DFT to a barrier over 0.1 eV lower in 2 of 27 (by 4 to 5%), and to such a deeper minimum in 1 of 28 (by 7% of its binding). Cells about twice as large moved 10 barriers by 0.05 eV on average (1.5% of their mean, but 45% of the smallest), and their binding energies by up to 7%, though the cases that depend most on the k-mesh weren't among them. In 4 cases VASP, on the same structures, differed by up to 0.02 eV in the barrier (at most 8%) and up to 0.13 eV in the binding energy (29% of that one).", "definitions": "A minimum counts if the guest has pulled none of the sheet's atoms from its place and lies within 3.5 Å of the defect's axis, or else only where no other was found. A landing is the lowest such one that an atom dropped from that side relaxed into, which can lie within the sheet, or at which the proposed paths stopped at over 1.8 Å from the middle on that side, if the way from there has the same top. A barrier is the path's top over that landing, so it leaves out the energy to get away again afterwards. The binding energy is the free atom's and the empty sheet's, less that of the deepest minimum that counts, which needn't lie on the path. A height is over the sheet's middle plane, as that lies about the atom. The solid metal is fcc Pb. Here the atoms also count as in their places if all are within 1 Å of their sites in the perfect lattice, though moves and changed bonds count from the rebuilt empty opening.", "doubts": ["Some of these results are doubtful; see the notes after them."], "empty_sheet": {"cell": "Se32Pt15", "unstrained_lattice_constant_A": 3.684, "faces_are_alike": false, "widest_straight_channel_radius_to_the_nuclei_A": 1.81, "cell_moment_muB": {"r²SCAN+rVV10": 0.0, "HSE06+rVV10": 0.0, "rev-vdW-DF2": 0.0, "RPBE": 0.0}, "highest_filled_and_lowest_empty_level_from_the_upper_vacuum_eV": {"r²SCAN+rVV10": [-5.44, -4.6], "HSE06+rVV10": [-5.63, -4.49]}, "about": "This is the lowest form that was found from starts near the plain cut. One whose atoms have hopped to other sites could be lower.", "largest_move_as_the_opening_relaxed_A": 2.25, "rebuilt": "Its lowest form that was found, which is used here, has moved one Se from a height of -1.3 to -0.2 Å."}, "free_atom_moment_muB": {"r²SCAN+rVV10": 2.0, "HSE06+rVV10": 2.0, "rev-vdW-DF2": 2.0, "RPBE": 2.0}, "outcome": "In r²SCAN+rVV10 the opening holds the atom 4.3 eV more tightly than the perfect sheet does, so getting away costs more than passing.", "energies": {"barrier_from_above_eV": {"r²SCAN+rVV10": 1.09, "HSE06+rVV10": 1.27, "rev-vdW-DF2": 0.99, "RPBE": 1.1}, "barrier_from_below_eV": {"r²SCAN+rVV10": 1.14, "HSE06+rVV10": 1.22, "rev-vdW-DF2": 1.04, "RPBE": 0.88}, "binding_energy_eV": {"r²SCAN+rVV10": 5.87, "HSE06+rVV10": 6.19, "rev-vdW-DF2": 5.2, "RPBE": 4.28}, "top_over_the_free_atom_eV": {"r²SCAN+rVV10": -2.59, "HSE06+rVV10": -2.7, "rev-vdW-DF2": -2.49, "RPBE": -1.76}, "top_over_the_deepest_minimum_eV": {"r²SCAN+rVV10": 3.28, "HSE06+rVV10": 3.49, "rev-vdW-DF2": 2.71, "RPBE": 2.53}, "deepest_minimum_over_the_solid_metal_eV": {"r²SCAN+rVV10": -2.77}, "top_over_the_solid_metal_eV": {"r²SCAN+rVV10": 0.51}, "deepest_minimum_over_an_adatom_on_the_perfect_sheet_eV": {"r²SCAN+rVV10": -4.33, "HSE06+rVV10": -4.64, "rev-vdW-DF2": -3.54, "RPBE": -3.28}, "top_over_an_adatom_on_the_perfect_sheet_eV": {"r²SCAN+rVV10": -1.05, "HSE06+rVV10": -1.15, "rev-vdW-DF2": -0.83, "RPBE": -0.75}}, "rates": {"about": "log₁₀ of the passages a second of an atom at the upper landing, by Arrhenius's law with an assumed, and not calculated, attempt frequency of 10¹³ per second. It leaves out getting away on the far side, and the atom's leaving by easier ways.", "at_100_C": {"r²SCAN+rVV10": -1.7, "HSE06+rVV10": -4.2, "rev-vdW-DF2": -0.4, "RPBE": -1.9, "spread_in_decades": 3.8}, "at_400_C": {"r²SCAN+rVV10": 4.8, "HSE06+rVV10": 3.5, "rev-vdW-DF2": 5.6, "RPBE": 4.8, "spread_in_decades": 2.1}}, "landing_from_above": {"nearest_neighbours_A": {"Se": [2.78, 2.78, 2.79]}, "guest_hirshfeld_moment_muB": 0.0, "guest_bader_charge_e": 0.8, "sheet_bonds_opened": ["Se–Se from 2.60 to 3.51 Å", "Se–Se from 2.61 to 3.79 Å", "Se–Se from 2.60 to 3.51 Å"], "largest_move_of_a_sheet_atom_A": 0.83, "cell_moment_muB": {"r²SCAN+rVV10": 0.0, "HSE06+rVV10": 0.0, "rev-vdW-DF2": 0.0, "RPBE": 0.0}, "highest_filled_and_lowest_empty_level_from_the_upper_vacuum_eV": {"r²SCAN+rVV10": [-5.06, -4.36], "HSE06+rVV10": [-5.36, -4.19]}}, "landing_from_below": {"height_A": -1.94, "nearest_neighbours_A": {"Pt": [2.8, 2.8]}, "guest_hirshfeld_moment_muB": 0.14, "guest_bader_charge_e": 0.76, "largest_move_of_a_sheet_atom_A": 0.34, "cell_moment_muB": {"r²SCAN+rVV10": 2.0, "HSE06+rVV10": 2.0, "rev-vdW-DF2": 2.0, "RPBE": 2.0}, "highest_filled_and_lowest_empty_level_from_the_upper_vacuum_eV": {"r²SCAN+rVV10": [-5.43, -5.04], "HSE06+rVV10": [-5.74, -4.98]}}, "deepest_minimum": {"height_A": -0.0, "nearest_neighbours_A": {"Se": [2.77, 2.77, 2.77, 2.77, 2.77, 2.77]}, "guest_hirshfeld_moment_muB": 0.0, "guest_bader_charge_e": 1.06, "sheet_bonds_opened": ["Se–Se from 2.60 to 3.73 Å", "Se–Se from 2.61 to 5.54 Å", "Se–Se from 2.68 to 4.10 Å", "Se–Se from 2.68 to 4.10 Å", "Se–Se from 2.60 to 3.73 Å"], "sheet_bonds_made": ["Pt–Se from 3.55 to 2.50 Å", "Pt–Se from 3.55 to 2.50 Å"], "largest_move_of_a_sheet_atom_A": 2.51, "cell_moment_muB": {"r²SCAN+rVV10": 0.0, "HSE06+rVV10": 0.0, "rev-vdW-DF2": 0.0, "RPBE": 0.0}, "highest_filled_and_lowest_empty_level_from_the_upper_vacuum_eV": {"r²SCAN+rVV10": [-5.88, -4.59], "HSE06+rVV10": [-6.07, -4.48]}}, "top_of_the_path": {"height_A": -1.53, "nearest_neighbours_A": {"Pt": [2.78, 2.78]}, "guest_hirshfeld_moment_muB": 0.0, "guest_bader_charge_e": 0.83, "sheet_bonds_opened": ["Se–Se from 2.60 to 4.36 Å", "Se–Se from 2.61 to 4.24 Å", "Se–Se from 2.60 to 4.35 Å"], "largest_move_of_a_sheet_atom_A": 2.56, "cell_moment_muB": {"r²SCAN+rVV10": 0.0, "HSE06+rVV10": 0.0, "rev-vdW-DF2": 0.0, "RPBE": 0.0}, "highest_filled_and_lowest_empty_level_from_the_upper_vacuum_eV": {"r²SCAN+rVV10": [-5.42, -5.0], "HSE06+rVV10": [-5.71, -4.9]}, "energy_of_bending_the_sheet_alone_eV": 1.77}, "path": {"about": "From above to below, in r²SCAN+rVV10, without the finer mesh. Energies count from the landing from above, and the images' include the smearing's entropy.", "steps": [{"minimum_eV": 0.0, "nearest_neighbours_A": {"Se": [2.78, 2.78, 2.79]}}, {"hop": "climbed", "top_eV": 0.98, "images_height_A": [3.12, 2.59, 2.1, 0.31, -0.13, 0.13], "images_eV": [0.0, 0.56, 0.98, 0.33, 0.39, 0.39], "images_cell_moment_muB": [0.0, 0.0, 0.0, 0.0, 0.0, 0.0], "its_dips_relaxed": [{"minimum_eV": 0.21, "height_A": -0.23, "nearest_neighbours_A": {"Se": [2.78, 2.79, 2.8, 2.88, 2.98], "Pt": [3.06]}}]}, {"minimum_eV": 0.39, "height_A": 0.13, "nearest_neighbours_A": {"Se": [2.78, 2.78, 2.98]}}, {"hop": "climbed", "images_height_A": [0.13, -0.25, -0.59, -1.04, -1.53, -1.98], "images_eV": [0.39, 0.52, 0.73, 0.97, 1.2, 0.92], "images_cell_moment_muB": [0.0, 0.0, 0.0, 0.0, 0.0, 0.0]}, {"minimum_eV": 0.92, "height_A": -1.98, "nearest_neighbours_A": {"Pt": [2.78, 2.78]}}, {"hop": "climbed", "images_height_A": [-1.98, -1.53, -0.96, -0.44, 0.13, -0.07, -0.24], "images_eV": [0.92, 1.2, 0.92, 0.64, 0.41, 0.61, 0.21], "images_cell_moment_muB": [0.0, 0.0, 0.0, 0.0, 0.0, 0.0, 0.0], "its_dips_relaxed": [{"minimum_eV": 0.39, "height_A": 0.13, "nearest_neighbours_A": {"Se": [2.78, 2.78, 2.99]}}]}, {"minimum_eV": 0.21, "height_A": -0.24, "nearest_neighbours_A": {"Se": [2.79, 2.79, 2.8, 2.88, 2.98], "Pt": [3.06]}}, {"hop": "climbed", "images_height_A": [-0.24, -0.08, 0.1, -0.36, -1.0, -1.53, -1.93, -1.92, -1.83], "images_eV": [0.21, 0.61, 0.41, 0.59, 0.95, 1.2, 0.94, 1.04, 1.07], "images_cell_moment_muB": [0.0, 0.0, 0.0, 0.0, 0.0, 0.0, 0.0, 0.0, 0.0], "its_dips_relaxed": [{"minimum_eV": 0.39, "height_A": 0.13, "nearest_neighbours_A": {"Se": [2.78, 2.78, 2.98]}}, {"minimum_eV": 0.92, "height_A": -1.98, "nearest_neighbours_A": {"Pt": [2.78, 2.78]}}]}, {"minimum_eV": 1.07, "height_A": -1.83, "nearest_neighbours_A": {"Pt": [2.79, 2.79]}}, {"hop": "climbed", "top_eV": 1.17, "images_height_A": [-1.83, -1.89, -1.99, -2.06, -1.94], "images_eV": [1.07, 1.17, 0.92, 0.76, 0.01], "images_cell_moment_muB": [0.0, 0.0, 0.0, 0.0, 2.0]}, {"minimum_eV": 0.01, "height_A": -1.94, "nearest_neighbours_A": {"Pt": [2.8, 2.8]}}], "crosses_this_far_from_the_axis_A": 0.7}, "structures": {"about": "Cartesian positions in Å, from r²SCAN+rVV10, of the guest and of 24 of the sheet's atoms about its way.", "cell": [[14.737, 0.0, 0.0], [-7.368, 12.763, 0.0], [0.0, 0.0, 17.0]], "empty": ["Se 1.89 -1.15 1.36", "Se 0.00 -0.21 -0.15", "Pt -1.84 3.14 -0.05", "Se 0.00 2.02 1.21", "Se -1.96 1.08 -1.46", "Pt 1.82 -3.24 0.06", "Se 3.75 -4.32 1.33", "Se 1.82 -5.30 -1.30", "Pt 3.67 -0.04 -0.03", "Se 5.50 -1.11 1.29", "Se 3.62 -2.17 -1.35", "Pt 1.84 3.14 -0.05", "Se 3.67 2.09 1.30", "Se 1.96 1.08 -1.46", "Se 0.00 4.22 -1.39", "Se -3.75 -4.32 1.33", "Pt -3.67 -0.04 -0.03", "Se -1.89 -1.15 1.36", "Se -3.62 -2.17 -1.35", "Se -3.67 2.09 1.30", "Pt 0.00 -6.42 0.01", "Pt -1.82 -3.24 0.06", "Se 0.00 -4.28 1.34", "Se -1.82 -5.30 -1.30"], "landing_from_above": ["Pb 0.00 -0.05 2.70", "Se 2.20 -1.32 1.56", "Se 0.00 -0.29 -0.98", "Pt -1.83 3.15 0.01", "Se 0.00 2.51 1.58", "Se -1.91 1.09 -1.43", "Pt 1.84 -3.27 0.08", "Se 3.81 -4.38 1.36", "Se 1.81 -5.30 -1.32", "Pt 3.67 -0.04 -0.02", "Se 5.52 -1.08 1.25", "Se 3.61 -2.19 -1.33", "Pt 1.83 3.15 0.01", "Se 3.68 2.09 1.31", "Se 1.91 1.09 -1.43", "Se 0.00 4.22 -1.33", "Se -3.81 -4.38 1.36", "Pt -3.67 -0.04 -0.02", "Se -2.20 -1.32 1.56", "Se -3.61 -2.19 -1.33", "Se -3.68 2.09 1.31", "Pt 0.00 -6.42 0.00", "Pt -1.84 -3.27 0.08", "Se 0.00 -4.29 1.33", "Se -1.81 -5.30 -1.32"], "landing_from_below": ["Pb 0.00 -2.48 -1.96", "Se 1.89 -1.18 1.31", "Se 0.00 -0.11 -0.20", "Pt -1.84 3.17 -0.04", "Se 0.00 2.31 1.39", "Se -1.93 1.11 -1.45", "Pt 1.85 -3.26 0.00", "Se 3.83 -4.37 1.40", "Se 1.83 -5.35 -1.34", "Pt 3.67 -0.04 -0.05", "Se 5.49 -1.11 1.28", "Se 3.66 -2.18 -1.36", "Pt 1.84 3.17 -0.04", "Se 3.67 2.08 1.29", "Se 1.93 1.11 -1.45", "Se 0.00 4.24 -1.37", "Se -3.83 -4.37 1.40", "Pt -3.67 -0.04 -0.05", "Se -1.89 -1.18 1.31", "Se -3.66 -2.18 -1.36", "Se -3.67 2.08 1.29", "Pt 0.00 -6.43 -0.01", "Pt -1.85 -3.26 0.00", "Se 0.00 -4.29 1.30", "Se -1.83 -5.35 -1.34"], "deepest_minimum": ["Pb 0.00 0.00 0.00", "Se 2.05 -1.18 1.44", "Se 0.00 -2.36 -1.44", "Pt -1.86 3.22 0.00", "Se 0.00 2.36 1.44", "Se -2.05 1.18 -1.44", "Pt 1.86 -3.22 0.00", "Se 3.69 -4.26 1.34", "Se 1.84 -5.33 -1.34", "Pt 3.72 0.00 0.00", "Se 5.53 -1.07 1.34", "Se 3.70 -2.13 -1.33", "Pt 1.86 3.22 0.00", "Se 3.70 2.13 1.33", "Se 2.05 1.18 -1.44", "Se 0.00 4.27 -1.33", "Se -3.69 -4.26 1.34", "Pt -3.72 0.00 0.00", "Se -2.05 -1.18 1.44", "Se -3.70 -2.13 -1.33", "Se -3.70 2.13 1.33", "Pt 0.00 -6.39 -0.01", "Pt -1.86 -3.22 0.00", "Se 0.00 -4.27 1.33", "Se -1.84 -5.33 -1.34"], "top_of_the_path": ["Pb 0.00 -2.21 -1.51", "Se 1.62 -1.07 1.09", "Se 0.00 0.72 -2.54", "Pt -1.84 3.16 -0.06", "Se 0.00 2.32 1.38", "Se -2.15 1.28 -1.60", "Pt 1.89 -3.32 0.20", "Se 3.84 -4.42 1.49", "Se 1.82 -5.40 -1.19", "Pt 3.59 -0.08 -0.08", "Se 5.46 -1.10 1.31", "Se 3.64 -2.27 -1.27", "Pt 1.84 3.16 -0.06", "Se 3.63 2.03 1.30", "Se 2.15 1.28 -1.60", "Se 0.00 4.25 -1.35", "Se -3.84 -4.42 1.49", "Pt -3.59 -0.08 -0.08", "Se -1.62 -1.07 1.09", "Se -3.64 -2.27 -1.27", "Se -3.63 2.03 1.29", "Pt 0.00 -6.47 0.15", "Pt -1.89 -3.32 0.20", "Se 0.00 -4.33 1.48", "Se -1.82 -5.40 -1.19"]}, "notes_on_the_results": {"doubts": ["At the landing from above the guest has pulled one of the sheet's atoms from its place, so the opening has changed."]}, "run_times": ["relaxation with r²SCAN+rVV10 in our DFT code (3 atoms): 9 s on 8 vCPUs (AMD EPYC).", "starting structures, relaxed by the learned potential PET-MAD-S 1.6 (47 atoms): 36 s on 4 vCPUs (AMD EPYC).", "r²SCAN+rVV10 relaxations in our DFT code, with searches for lower electronic states, 37 runs (47 to 48 atoms): 65 to 1,784 s each on 16 vCPUs (AMD EPYC, AMD EPYC 9755, Intel Xeon).", "a search for resting places and paths, by the learned potential PET-MAD-S 1.6 (48 atoms): 393 s on 8 vCPUs (Intel Xeon).", "r²SCAN+rVV10 climbing elastic band in our DFT code, with a search for lower electronic states at its top, 5 runs (48 atoms): 1,309 to 3,840 s each on 16 vCPUs (AMD EPYC, AMD EPYC 9755, Intel Xeon).", "single points in our DFT code, with searches for lower electronic states, by r²SCAN+rVV10, rev-vdW-DF2, RPBE, 6 runs (1 to 48 atoms): 397 to 2,292 s each on 16 vCPUs (AMD EPYC, AMD EPYC 9755, Intel Xeon).", "HSE06+rVV10 single point in our DFT code, started from r²SCAN+rVV10's, with searches for lower electronic states, 5 runs (1 to 48 atoms): 34 to 80 s each on one H100.", "single points in our DFT code, with searches for lower electronic states, by r²SCAN+rVV10 (47 atoms): 342 s on 16 vCPUs (Intel Xeon).", "HSE06+rVV10 single point in our DFT code, started from r²SCAN+rVV10's, with searches for lower electronic states (47 atoms): 75 s on one H200.", "r²SCAN+rVV10 relaxation of the solid metal in our DFT code (1 atoms): 24 s on 8 vCPUs (AMD EPYC 9755)."]}